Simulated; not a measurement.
{"material": "PbZr₀.₂₅Ti₀.₇₅O₃/K₀.₅Ag₀.₅NbO₃ on SrTiO₃(001)", "family": "junctions of perovskite oxides", "design": {"substrate": "SrTiO3", "face": "001", "first": "PbZr0.25Ti0.75O3", "second": "K0.5Ag0.5NbO3"}, "junction": "PbZr₀.₂₅Ti₀.₇₅O₃/K₀.₅Ag₀.₅NbO₃ on SrTiO₃(001)", "structure": "perovskite", "substrate": "SrTiO₃", "face": "(001)", "method": {"program": "dft", "version": "0.2.0 for most permittivities and relaxations of superlattices", "settings": "PAW at 520 eV. Each layer is relaxed in r²SCAN as a strained bulk crystal. Its band edges are those of a dielectric-dependent hybrid, which is PBE0 with its share of exact exchange set once to the inverse of the layer's electronic permittivity in r²SCAN. r²SCAN adds the shifts from a finer k-mesh and from spin–orbit coupling. The potentials at the atoms of an r²SCAN superlattice line up the two layers, whose middles are held while the interfaces relax, and the barriers are the mean of its two interfaces'."}, "check_against_measurements": {"summary": "The barrier for holes was compared with five measured junctions (Schafranek et al., 2011; Treske et al., 2015; Baniecki et al., 2017; Kim et al., 2019; Hoffmann et al., 2026), which are too few for a verdict. Two of the five are photoemission values that their authors think 0.3 and 0.4 eV too small, and two more junctions were left out since laboratories disagree. Its mean error was 0.58 eV in a value, more than the measured values' mean size of 0.34 eV, and 0.43 eV in a change between two junctions, which beats predicting no change (0.73 eV) only through one of the five. Two barriers calculated as 1.1 eV were measured as 0.16 and 0.30 eV, and one calculated as −0.54 eV as 0.15 eV. HSE06, which hadn't been chosen beforehand, did better on the same five, with 0.37 eV in a value and 0.16 eV in a change. The barrier for electrons did worse than predicting no change, with a mean error of 1.2 eV on six junctions, whose values were derived from valence offsets and gaps, or from tunnelling fits that their authors call underestimates (Kim et al., 2017 and 2019; Cho et al., 2021). Alloys and the gaps are unchecked.", "properties": {"barrier for holes": {"bar": "missed, with too few cases, an error in a change of 0.43 eV, against a bar of 0.35 and 0.73 for predicting no change, and an error in a value of 0.58 eV, against a bar of 0.17", "least_change_taken_as_resolved": "0.75 eV"}}, "failed": {"barrier for electrons": "an error in a change of 0.83 eV, against a bar of 0.13 and 0.27 for predicting no change"}}, "warnings": "An alloy is one small ordered cell, the interfaces are undoped, and the atoms don't vibrate. Whether a layer could be grown, or would relax its strain, separate or take another structure, is untested. Each bulk layer keeps a centre of inversion, so a ferroelectric is calculated unpolarised. The superlattice's free planes can polarise. In five junctions with a titanate, barring their moves in the plane changed the r²SCAN line-up by up to 0.05 eV. Relaxed in the DFT code's r²SCAN, eleven alloys' lattice constants lay from 0.1% below to 0.8% above the interpolated ones, so an alloy's strains can be out by that much. Two B cations in equal amounts are in rock-salt order, whose gap may be far from a random alloy's. The layers share an AO plane at one interface and a BO₂ plane at the other, and the barriers are the mean of the two. Those planes leave no charge even where the cations' valences differ, so any electron gas is left out.", "definitions": "The barrier for electrons is the second layer's conduction edge less the first's, and that for holes is the first's valence edge less the second's. Of the four methods, the last is the result, and the only one that the check against measurements speaks of. The substrate only sets the lattice in the plane. Strain is positive under tension, against a lattice that in an alloy is interpolated linearly between calculated ones.", "barriers_from_the_first_layer_into_the_second_eV": {"r²SCAN": {"electrons": -0.414, "holes": 0.334}, "HSE06": {"electrons": -0.629, "holes": 0.735}, "dielectric-dependent hybrid": {"electrons": -0.488, "holes": 0.663}, "that hybrid with spin–orbit coupling": {"electrons": -0.462, "holes": 0.613}}, "calculated_alignment": "staggered (type II)", "layers": [{"material": "PbZr₀.₂₅Ti₀.₇₅O₃", "is_an_ordered_model_of_an_alloy": true, "strains_along_the_cell_vectors_in_the_plane_percent": [-1.97, -1.97], "principal_strains_in_the_plane_percent": [-1.97, -1.97], "strain_along_the_growth_percent": 2.17, "mean_bonds_A": {"Zr–O": 2.076, "Ti–O": 1.969}, "mean_B_O_B_angles_degrees": {"in the plane": 164.9, "across the plane": 177.3}, "electronic_permittivity_r2scan": 7.16, "share_of_exact_exchange": 0.14, "orbitals_of_the_edges_r2scan": {"valence": {"O 2p": 0.74, "Pb 6s": 0.256}, "conduction": {"Ti 3d": 0.999}}, "gap_eV": {"r²SCAN": 1.769, "HSE06": 2.576, "dielectric-dependent hybrid": 2.457, "that hybrid with spin–orbit coupling": 2.437}, "structure_before_relaxing_A": {"symbols": ["O", "O", "O", "O", "O", "O", "O", "O", "O", "O", "O", "O", "Zr", "Ti", "Ti", "Ti", "Pb", "Pb", "Pb", "Pb"], "cell": [[5.524, 0.0, 0.0], [0.0, 5.524, 0.0], [0.0, 0.0, 8.064696]], "positions": [[1.2429, 1.5191, -0.20162], [4.0049, 1.2429, 0.20162], [1.5191, 4.2811, -0.20162], [4.2811, 4.0049, 0.20162], [0.276197, 0.0, 2.016174], [2.485803, 2.762, 2.016174], [1.2429, 1.5191, 4.233968], [4.0049, 1.2429, 3.830728], [1.5191, 4.2811, 4.233968], [4.2811, 4.0049, 3.830728], [-0.276197, 0.0, 6.048522], [3.038197, 2.762, 6.048522], [0.0, 0.0, 0.0], [2.762, 2.762, 0.0], [0.0, 0.0, 4.032348], [2.762, 2.762, 4.032348], [2.762, 0.0, 2.016174], [0.0, 2.762, 2.016174], [2.762, 0.0, 6.048522], [0.0, 2.762, 6.048522]]}, "structure_after_relaxing_A": {"symbols": ["O", "O", "O", "O", "O", "O", "O", "O", "O", "O", "O", "O", "Zr", "Ti", "Ti", "Ti", "Pb", "Pb", "Pb", "Pb"], "cell": [[5.524, 0.0, 0.0], [-0.0, 5.524, 0.0], [-0.000894, -0.012095, 8.141715]], "positions": [[1.14001, 1.706443, 8.126948], [3.805673, 1.141192, 0.03395], [1.717433, 4.370713, 8.107765], [4.383096, 3.805463, 0.014766], [0.040062, -0.023537, 2.102777], [2.718364, 2.781749, 2.052138], [1.457806, 1.299784, 4.082623], [4.217499, 1.451947, 4.034879], [1.305607, 4.059958, 4.106835], [4.0653, 4.212122, 4.059091], [5.483045, 0.011443, 6.038938], [2.804742, 2.730156, 6.089576], [0.0, 0.0, -0.0], [2.762, 2.762, -0.0], [-0.000447, -0.006047, 4.070857], [2.761553, 2.755953, 4.070857], [2.757627, -0.015048, 2.102555], [0.016777, 2.75997, 2.101288], [2.765479, 0.002953, 6.039159], [-0.017671, 2.751935, 6.040427]]}}, {"material": "K₀.₅Ag₀.₅NbO₃", "is_an_ordered_model_of_an_alloy": true, "strains_along_the_cell_vectors_in_the_plane_percent": [-1.41, -1.41], "principal_strains_in_the_plane_percent": [-1.41, -1.41], "strain_along_the_growth_percent": 0.94, "mean_bonds_A": {"Nb–O": 1.982}, "mean_B_O_B_angles_degrees": {"in the plane": 165.8, "across the plane": 168.6}, "electronic_permittivity_r2scan": 6.3, "share_of_exact_exchange": 0.159, "orbitals_of_the_edges_r2scan": {"valence": {"O 2p": 0.47, "Ag 4d": 0.529}, "conduction": {"Nb 4d": 1.0}}, "gap_eV": {"r²SCAN": 1.689, "HSE06": 2.682, "dielectric-dependent hybrid": 2.632, "that hybrid with spin–orbit coupling": 2.588}, "structure_before_relaxing_A": {"symbols": ["O", "O", "O", "O", "O", "O", "O", "O", "O", "O", "O", "O", "Nb", "Nb", "Nb", "Nb", "K", "Ag", "K", "Ag"], "cell": [[5.524, 0.0, 0.0], [0.0, 5.524, 0.0], [0.0, 0.0, 7.991801]], "positions": [[1.2429, 1.5191, -0.199791], [4.0049, 1.2429, 0.199791], [1.5191, 4.2811, -0.199791], [4.2811, 4.0049, 0.199791], [0.276206, 0.0, 1.99795], [2.485794, 2.762, 1.99795], [1.2429, 1.5191, 4.195691], [4.0049, 1.2429, 3.796109], [1.5191, 4.2811, 4.195691], [4.2811, 4.0049, 3.796109], [-0.276206, 0.0, 5.99385], [3.038206, 2.762, 5.99385], [0.0, 0.0, 0.0], [2.762, 2.762, 0.0], [0.0, 0.0, 3.9959], [2.762, 2.762, 3.9959], [2.762, 0.0, 1.99795], [0.0, 2.762, 1.99795], [2.762, 0.0, 5.99385], [0.0, 2.762, 5.99385]]}, "structure_after_relaxing_A": {"symbols": ["O", "O", "O", "O", "O", "O", "O", "O", "O", "O", "O", "O", "Nb", "Nb", "Nb", "Nb", "K", "Ag", "K", "Ag"], "cell": [[5.524, 0.0, 0.0], [0.0, 5.524, 0.0], [0.0, 0.0, 7.998595]], "positions": [[1.240899, 1.521101, 7.789851], [4.001906, 1.239904, -8e-06], [1.522094, 4.284096, 7.998603], [4.283101, 4.002899, 0.208744], [0.102548, 0.170794, 1.999649], [2.591275, 2.6594, 1.999649], [1.240899, 1.521101, 4.208041], [4.001906, 1.239904, 3.999306], [1.522094, 4.284096, 3.999289], [4.283101, 4.002899, 3.790554], [5.421452, -0.170794, 5.998946], [2.932725, 2.8646, 5.998946], [-0.0, -0.0, 0.0], [2.762, 2.762, 0.0], [-0.0, -0.0, 3.999297], [2.762, 2.762, 3.999297], [2.789783, -0.027762, 1.999649], [0.019536, 2.742438, 1.999649], [2.734217, 0.027762, 5.998946], [-0.019536, 2.781562, 5.998946]]}}], "superlattice": {"thicknesses_A": {"K₀.₅Ag₀.₅NbO₃": 22.0, "PbZr₀.₂₅Ti₀.₇₅O₃": 26.5}, "atoms_held": [1, 3, 6, 8, 11, 14, 17, 20, 23, 26, 29, 31, 34, 36, 39, 42, 45, 48, 51, 53, 56, 59, 63, 66, 70, 73, 76, 79, 82, 85, 89, 92, 95, 98, 102, 105, 108, 111, 115, 118], "structure_before_relaxing_A": {"symbols": ["O", "O", "O", "O", "O", "O", "O", "O", "O", "O", "O", "O", "O", "O", "O", "O", "O", "O", "O", "O", "O", "O", "O", "O", "O", "O", "O", "O", "O", "O", "O", "O", "O", "Nb", "Nb", "Nb", "Nb", "Nb", "Nb", "Nb", "Nb", "Nb", "Nb", "Nb", "K", "K", "K", "Ag", "Ag", "Ag", "K", "K", "Ag", "Ag", "Ag", "O", "O", "O", "O", "O", "O", "O", "O", "O", "O", "O", "O", "O", "O", "O", "O", "O", "O", "O", "O", "O", "O", "O", "O", "O", "O", "O", "O", "O", "O", "O", "O", "O", "O", "O", "O", "O", "O", "O", "Zr", "Zr", "Zr", "Ti", "Ti", "Ti", "Ti", "Ti", "Ti", "Ti", "Ti", "Ti", "Ti", "Pb", "Pb", "Pb", "Pb", "Pb", "Pb", "Pb", "Pb", "Pb", "Pb", "Pb", "Pb", "Pb"], "cell": [[5.524, 0.0, 0.0], [0.0, 5.524, 0.0], [-0.002906, -0.039309, 48.45671]], "positions": [[1.237994, 1.481792, 48.247966], [1.240899, 1.521101, 7.789851], [1.240899, 1.521101, 15.788446], [4.001906, 1.239904, 7.998587], [4.001906, 1.239904, 15.997182], [1.522094, 4.284096, 8e-06], [1.522094, 4.284096, 7.998603], [1.522094, 4.284096, 15.997198], [4.283101, 4.002899, 8.207339], [4.283101, 4.002899, 16.205934], [0.102548, 0.170794, 1.999649], [0.102548, 0.170794, 9.998244], [0.102548, 0.170794, 17.996839], [2.591275, 2.6594, 1.999649], [2.591275, 2.6594, 9.998244], [2.591275, 2.6594, 17.996839], [1.240899, 1.521101, 4.208041], [1.240899, 1.521101, 12.206636], [1.240899, 1.521101, 20.205231], [4.001906, 1.239904, 3.999306], [4.001906, 1.239904, 11.997901], [4.001906, 1.239904, 19.996496], [1.522094, 4.284096, 3.999289], [1.522094, 4.284096, 11.997884], [1.522094, 4.284096, 19.996479], [4.283101, 4.002899, 3.790554], [4.283101, 4.002899, 11.789149], [4.283101, 4.002899, 19.787744], [5.421452, 5.353206, 5.998946], [5.421452, 5.353206, 13.997541], [2.932725, 2.8646, 5.998946], [2.932725, 2.8646, 13.997541], [2.932725, 2.8646, 21.996136], [-0.0, 0.0, 0.0], [-0.0, 0.0, 7.998595], [-0.0, 0.0, 15.99719], [2.762, 2.762, 7.998595], [2.762, 2.762, 15.99719], [-0.0, 0.0, 3.999297], [-0.0, 0.0, 11.997892], [-0.0, 0.0, 19.996487], [2.762, 2.762, 3.999297], [2.762, 2.762, 11.997892], [2.762, 2.762, 19.996487], [2.789783, 5.496238, 1.999649], [2.789783, 5.496238, 9.998244], [2.789783, 5.496238, 17.996839], [0.019536, 2.742438, 1.999649], [0.019536, 2.742438, 9.998244], [0.019536, 2.742438, 17.996839], [2.734217, 0.027762, 5.998946], [2.734217, 0.027762, 13.997541], [5.504464, 2.781562, 5.998946], [5.504464, 2.781562, 13.997541], [5.504464, 2.781562, 21.996136], [1.14068, 1.715514, 24.016798], [1.139786, 1.703419, 32.158513], [1.138892, 1.691324, 40.300228], [3.805449, 1.138168, 24.065515], [3.804555, 1.126073, 32.20723], [3.803661, 1.113978, 40.348945], [3.805673, 1.141192, 0.03395], [1.718103, 4.379784, 23.997615], [1.717209, 4.367689, 32.13933], [1.716315, 4.355594, 40.281045], [4.382872, 3.802439, 24.046331], [4.381978, 3.790344, 32.188046], [4.381084, 3.778249, 40.329761], [4.383096, 3.805463, 0.014766], [0.039838, 5.497439, 26.134342], [0.038944, 5.485344, 34.276057], [0.03805, 5.473249, 42.417772], [2.71814, 2.778725, 26.083703], [2.717246, 2.76663, 34.225418], [2.716352, 2.754535, 42.367133], [1.457582, 1.29676, 28.114188], [1.456688, 1.284665, 36.255903], [1.455794, 1.27257, 44.397618], [4.217275, 1.448923, 28.066444], [4.216381, 1.436828, 36.208159], [4.215487, 1.424733, 44.349874], [1.305383, 4.056934, 28.1384], [1.304489, 4.044839, 36.280115], [1.303595, 4.032744, 44.42183], [4.065076, 4.209098, 28.090656], [4.064182, 4.197003, 36.232371], [4.063288, 4.184908, 44.374086], [5.483715, 0.020514, 21.928788], [5.482821, 0.008419, 30.070503], [5.481927, -0.003676, 38.212218], [5.481033, -0.015771, 46.353933], [2.804518, 2.727132, 30.121141], [2.803624, 2.715037, 38.262856], [2.80273, 2.702942, 46.404571], [-0.000224, -0.003024, 24.031565], [-0.001118, -0.015119, 32.17328], [-0.002012, -0.027214, 40.314995], [2.761776, 2.758976, 24.031565], [2.760882, 2.746881, 32.17328], [2.759988, 2.734786, 40.314995], [2.762, 2.762, 0.0], [-0.000671, -0.009071, 28.102422], [-0.001565, -0.021166, 36.244137], [-0.002459, -0.033261, 44.385852], [2.761329, 2.752929, 28.102422], [2.760435, 2.740834, 36.244137], [2.759541, 2.728739, 44.385852], [2.757403, -0.018072, 26.13412], [2.756509, 5.493833, 34.275835], [2.755615, 5.481738, 42.41755], [0.016553, 2.756946, 26.132853], [0.015659, 2.744851, 34.274568], [0.014765, 2.732756, 42.416283], [2.766149, 0.012024, 21.929009], [2.765255, -7.1e-05, 30.070724], [2.764361, -0.012166, 38.212439], [2.763467, -0.024261, 46.354154], [5.506105, 2.748911, 30.071992], [5.505211, 2.736816, 38.213707], [5.504317, 2.724721, 46.355422]]}, "structure_after_relaxing_A": {"symbols": ["O", "O", "O", "O", "O", "O", "O", "O", "O", "O", "O", "O", "O", "O", "O", "O", "O", "O", "O", "O", "O", "O", "O", "O", "O", "O", "O", "O", "O", "O", "O", "O", "O", "Nb", "Nb", "Nb", "Nb", "Nb", "Nb", "Nb", "Nb", "Nb", "Nb", "Nb", "K", "K", "K", "Ag", "Ag", "Ag", "K", "K", "Ag", "Ag", "Ag", "O", "O", "O", "O", "O", "O", "O", "O", "O", "O", "O", "O", "O", "O", "O", "O", "O", "O", "O", "O", "O", "O", "O", "O", "O", "O", "O", "O", "O", "O", "O", "O", "O", "O", "O", "O", "O", "O", "O", "Zr", "Zr", "Zr", "Ti", "Ti", "Ti", "Ti", "Ti", "Ti", "Ti", "Ti", "Ti", "Ti", "Pb", "Pb", "Pb", "Pb", "Pb", "Pb", "Pb", "Pb", "Pb", "Pb", "Pb", "Pb", "Pb"], "cell": [[5.524, 0.0, 0.0], [0.0, 5.524, 0.0], [-0.002906, -0.039309, 48.45671]], "positions": [[1.3711, 1.337889, 48.302387], [1.240899, 1.521101, 7.789851], [1.199594, 1.551086, 15.756054], [4.001906, 1.239904, 7.998587], [3.965711, 1.221123, 16.000681], [1.450084, 4.140607, -0.104522], [1.522094, 4.284096, 7.998603], [1.4928, 4.292104, 15.995948], [4.283101, 4.002899, 8.207339], [4.261016, 4.023097, 16.212248], [0.07139, 0.077928, 1.983205], [0.102548, 0.170794, 9.998244], [0.118141, 0.221383, 17.989774], [2.642817, 2.700568, 1.973946], [2.591275, 2.6594, 9.998244], [2.547123, 2.657602, 17.981635], [1.237188, 1.500651, 4.146316], [1.240899, 1.521101, 12.206636], [1.191571, 1.580053, 20.237507], [3.97306, 1.176546, 3.973893], [4.001906, 1.239904, 11.997901], [3.961372, 1.2124, 20.000798], [1.545033, 4.275804, 3.987593], [1.522094, 4.284096, 11.997884], [1.603121, 4.377726, 20.018728], [4.344772, 3.93656, 3.800809], [4.283101, 4.002899, 11.789149], [4.323604, 3.971147, 19.706582], [5.423606, 5.345934, 5.989483], [5.421452, 5.353206, 13.997541], [2.924797, 2.848508, 5.992286], [2.932725, 2.8646, 13.997541], [2.957848, 2.943995, 21.974751], [0.000104, 0.080804, 0.054346], [-0.0, 0.0, 7.998595], [0.075563, 0.01388, 15.952655], [2.762, 2.762, 7.998595], [2.841017, 2.747554, 16.044998], [-0.021471, 0.08139, 4.040244], [0.0, 0.0, 11.997892], [-0.001704, -0.099205, 19.913942], [2.779572, 2.849932, 3.942399], [2.762, 2.762, 11.997892], [2.732763, 2.675392, 20.072672], [2.770718, 5.533757, 1.931888], [2.789783, 5.496238, 9.998244], [2.809862, 5.473763, 17.97802], [0.052116, 2.810797, 1.91392], [0.019536, 2.742438, 9.998244], [0.035355, 2.731695, 17.977012], [2.7243, 0.044529, 5.999674], [2.734217, 0.027762, 13.997541], [5.51597, 2.789905, 5.993278], [5.504464, 2.781562, 13.997541], [5.46326, 2.750527, 22.118957], [1.152143, 1.726683, 23.895657], [1.139786, 1.703419, 32.158513], [1.151383, 1.668757, 40.296099], [3.81806, 1.183578, 24.099587], [3.804555, 1.126073, 32.20723], [3.79791, 1.094239, 40.335213], [4.06646, 1.273306, -0.075151], [1.695887, 4.393274, 24.08311], [1.717209, 4.367689, 32.13933], [1.705105, 4.332725, 40.288319], [4.291659, 3.904213, 24.255964], [4.381978, 3.790344, 32.188046], [4.390178, 3.762108, 40.338], [4.240006, 3.995912, 0.040484], [0.096125, 5.655335, 26.147682], [0.038944, 5.485344, 34.276057], [0.029556, 5.415562, 42.438018], [2.633505, 2.737993, 26.093142], [2.717246, 2.76663, 34.225418], [2.732922, 2.648802, 42.368006], [1.4124, 1.398209, 28.197184], [1.456688, 1.284665, 36.255903], [1.415332, 1.250684, 44.45235], [4.19072, 1.473552, 28.086931], [4.216381, 1.436828, 36.208159], [4.140529, 1.286157, 44.383884], [1.364825, 4.154614, 28.134298], [1.304489, 4.044839, 36.280115], [1.338976, 4.012414, 44.43373], [4.103995, 4.218186, 28.046958], [4.064182, 4.197003, 36.232371], [4.146621, 4.048929, 44.374117], [5.347399, -0.191624, 21.930517], [5.46858, 0.050285, 30.073059], [5.481927, -0.003676, 38.212218], [5.46134, -0.154414, 46.409335], [2.81268, 2.811895, 30.128994], [2.803624, 2.715037, 38.262856], [2.834248, 2.659052, 46.392759], [0.001526, -0.007222, 23.999914], [-0.001118, -0.015119, 32.17328], [-0.004828, -0.011005, 40.324567], [2.760447, 2.740803, 24.169579], [2.760882, 2.746881, 32.17328], [2.753829, 2.754787, 40.327087], [2.757865, 2.84809, 0.028899], [0.00923, -0.087891, 28.088519], [-0.001565, -0.021166, 36.244137], [-0.005362, 0.052382, 44.420753], [2.767773, 2.658907, 28.163372], [2.760435, 2.740834, 36.244137], [2.75315, 2.832068, 44.423368], [2.778365, -0.128722, 26.135325], [2.756509, 5.493833, 34.275835], [2.760813, 5.662418, 42.420767], [0.039742, 2.660684, 26.138413], [0.015659, 2.744851, 34.274568], [-0.019221, 2.852392, 42.426783], [2.769136, -0.076043, 22.120951], [2.774844, -0.121068, 30.08291], [2.764361, -0.012166, 38.212439], [2.757134, 0.178565, 46.374679], [5.525771, 2.660528, 30.079283], [5.505211, 2.736816, 38.213707], [5.487038, 2.909697, 46.388707]]}}, "run_times": ["r²SCAN relaxation of a strained layer in the DFT code, 4 runs (20 atoms): 23 to 80 s each on 16 vCPUs (AMD EPYC, Intel Xeon).", "r²SCAN bands and permittivity of a strained layer in the DFT code, 2 runs (20 atoms): 45 to 89 s each on 16 vCPUs (AMD EPYC).", "r²SCAN, HSE06, dielectric-dependent hybrid and spin–orbit levels of a strained layer in the DFT code, 2 runs (20 atoms): 90 to 239 s each on 16 vCPUs (AMD EPYC, Intel Xeon).", "r²SCAN relaxation of the superlattice (120 atoms): 685 s on 16 vCPUs (Intel Xeon)."]}